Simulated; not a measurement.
{"formula": "Li3Al2", "space_group": "R-3m", "property": "plasma frequency and Fermi velocity", "method": {"name": "r²SCAN", "program": "The DFT code and BoltzTraP2 26.3.1", "known_error": "In our tests on 28 metals, its plasma frequencies missed the measured ones by 13% in the median and were mostly too high, most of all in the magnets Fe and FeSn, at 1.7 and 2.6 times the measured."}, "notes": ["BoltzTraP2 interpolated the bands from 280 irreducible k-points. The sums over the Fermi surface are at 300 K, without spin–orbit coupling. The plasma frequency is Drude's, unscreened. All electrons are taken to have one mean free path λ, which isn't calculated. Correlations that make electrons heavier are left out."], "values": {"plasma_frequency_eV": 5.35, "rms_fermi_velocity_1e5_m_per_s": 9.78, "resistivity_times_mean_free_path_1e-16_ohm_m2": 16.9, "lowest_plasma_frequency_eV": 5.14, "highest_plasma_frequency_eV": 5.45, "resistivity_times_mean_free_path_along_best_axis_1e-16_ohm_m2": 16.1, "resistivity_times_mean_free_path_along_worst_axis_1e-16_ohm_m2": 18.9}, "structure": {"cell": {"a": 4.45, "c": 14.153}, "sites": [["Li", "3a", 0, 0, 0], ["Li", "6c", 0, 0, 0.4032], ["Al", "6c", 0, 0, 0.1961]], "relaxed_in": "r²SCAN", "starting_structure": "a calculated one from the Materials Project"}, "ground_state": {"method": "r²SCAN", "program": "dft", "energy_above_hull_meV_per_atom": 0, "magnetic_order": "none"}, "notes_on_the_results": {"notes": ["The plasma frequency is 5.45 eV in the ab plane and 5.14 along c, with a root mean square of 5.35.", "The resistivity times λ is 16.1 × 10⁻¹⁶ Ω m² in the ab plane and 18.9 along c, with a harmonic mean of 16.9."]}, "run_times": {"this_property": ["r²SCAN single point with band energies, 3 runs (5 atoms, 675 k-points): from 4 s (bands at 111 k-points) to 7 s (bands at 280 k-points) on 4 vCPUs (AMD EPYC), summing to 16 s.", "BoltzTraP2, band interpolation and Boltzmann transport, 2 runs (5 atoms, 3 bands): 11 s (111 irreducible k-points) and 12 s (280 irreducible k-points) on 4 vCPUs (Intel Xeon).", "Together these used 2.6 vCPU-minutes."]}}